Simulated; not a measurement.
{"formula": "Ca3Ni2As4", "space_group": "C2/m", "property": "Bader charges", "method": {"name": "r²SCAN, with Bader's analysis of the density", "program": "our DFT code", "known_error": "In our tests on over 100 crystals, our DFT code's and VASP's mean charges of an element differed by 0.01 e in the median, and by about 0.3 e at most, in perchlorates, where our DFT code's match a calculation with all the electrons."}, "notes": ["Sites are numbered by element in the order of the structure's list, and are given only where an element's atoms differ by 0.05 e or more.", "A Bader charge is not an oxidation state: in a salt it's usually smaller, and in an alloy it also counts how the atoms share the space.", "Our own script averages the atoms' charges, and gives any maximum of the density on a bond between two like atoms of a non-metal or metalloid to those atoms.", "Electrons between the atoms, as in an electride, count as an atom's unless the density has a maximum there."], "structure": {"cell": {"a": 10.886, "b": 4.179, "c": 8.08, "beta": 98.5}, "sites": [["Ca", "2a", 0, 0, 0], ["Ca", "4i", 0.3415, 0, 0.3379], ["Ni", "4i", 0.3916, 0, 0.7158], ["As", "4i", 0.0653, 0, 0.3772], ["As", "4i", 0.283, 0, 0.9295]], "relaxed_in": "r²SCAN", "starting_structure": "a calculated one from the Alexandria database"}, "values": {"mean_charges_e": {"Ca": 1.42, "Ni": -0.36, "As": -0.89}, "charges_of_unlike_sites_e": {"As1": -0.99, "As2": -0.79}, "mean_basin_volumes_Å3": {"Ca": 13.8, "Ni": 17.8, "As": 26.2}}, "ground_state": {"method": "r²SCAN", "program": "our DFT code", "energy_above_hull_meV_per_atom": 78, "magnetic_order": "none"}, "run_times": {"this_property": ["Our DFT code, r²SCAN single point with Bader charges (9 atoms, 480 k-points): 25 s on 16 vCPUs (Intel Xeon)."]}}